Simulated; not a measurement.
{"formula": "Sr2CdUO6", "space_group": "P2_1/c", "property": "lattice thermal conductivity", "of": {"temperature_K": 300}, "method": {"name": "the phonons' Boltzmann equation with three-phonon, four-phonon and isotope scattering, and wave-like tunnelling between branches, on forces from r²SCAN", "program": "The DFT code, phono3py 4.13 and FourPhonon 1.3, with our own scripts for the force constants", "known_error": "In our test of r²SCAN near 300 K on 44 crystals that are bonded in three dimensions, it lay typically 13% above single crystals' measured values and 50% above polycrystals', and one in ten was off by a factor of 2."}, "notes": ["The crystal is taken as perfectly ordered, and any mixing of its elements on one kind of site, as in a solid solution, would usually lower the conductivity, and greatly if their masses differ widely.", "The conductivity is a mean over directions, for the perfect lattice as it is at 0 K, whether or not that survives to this temperature.", "The force constants were fitted to the forces in 70 randomly displaced supercells, with Born charges found by perturbation theory with r²SCAN.", "The strongest bonds set the cubic forces' share, which says little of a loosely held atom.", "The carriers' medians are weighted by the heat that each mode carries, and that of the free path needn't be the product of the other two. These medians follow whichever modes still carry the heat, so more scattering can raise them.", "Branches are counted from the lowest at each wavevector.", "The phonons' mesh has 315 wavevectors, and a listed mode's share of the heat is that of all its equivalent wavevectors together. The modes nearest Γ also stand for the longer waves that the mesh misses, so their shares, and those of the lowest frequencies, depend on the mesh.", "Tunnelling between branches is in the conductivity, and is left out of the shares of the heat and of the medians.", "Wavevectors q are in the reciprocal axes of the conventional cell.", "The vibrations are calculated without spin–orbit coupling, which can shift them with such heavy atoms.", "The remaining notes are on the crystal's structure and ground state.", "Where empty 5f levels set the gap, that in r²SCAN can be far narrower than a hybrid functional's, and we haven't tested it against measurement.", "With spin–orbit coupling a gap in r²SCAN is usually too narrow, so it needn't be nearer the real one than the gap without."], "structure": {"cell": {"a": 5.902, "b": 6.06, "c": 10.219, "beta": 124.8}, "sites": [["Sr", "4e", 0.2344, 0.0493, 0.7476], ["Cd", "2a", 0, 0, 0], ["U", "2d", 0.5, 0, 0.5], ["O", "4e", 0.1677, 0.19, 0.4526], ["O", "4e", 0.2547, 0.7191, 0.4424], ["O", "4e", 0.3637, 0.0391, 0.2633]], "relaxed_in": "r²SCAN", "starting_structure": "a calculated one from the Materials Project"}, "values": {"conductivity_W_per_m_K": 2.7, "conductivity_by_axis_W_per_m_K": {"a": 2.8, "b": 2.6, "c": 2.7}, "isotopically_pure_conductivity_W_per_m_K": 2.7, "conductivity_in_100_nm_grains_W_per_m_K": 2.2, "conductivity_by_axis_within_one_100_nm_grain_W_per_m_K": {"a": 2.2, "b": 2.1, "c": 2.1}, "frequency_below_which_heat_is_carried_in_100_nm_grains_cm-1": {"50%": 57, "90%": 453}, "percent_of_heat_by_the_lowest_three_branches_in_100_nm_grains": 57, "lattice_thermal_diffusivity_mm2_per_s": 1.2, "isochoric_heat_capacity_MJ_per_m3_K": 2.34, "heat_carriers": {"median_free_path_nm": 20, "median_speed_km_per_s": 2.4, "median_lifetime_ps": 8.0, "percent_of_heat_capacity_that_carries_half_the_heat": 0.75}, "frequency_below_which_heat_is_carried_cm-1": {"50%": 50, "90%": 416}, "percent_of_heat_by_frequency_cm-1": {"0 to 50": 49, "50 to 100": 28, "100 to 150": 6, "150 to 200": 2, "200 to 250": 1, "250 to 300": 1, "300 to 350": 1, "350 to 400": 1, "400 to 450": 3, "450 to 500": 4, "over 500": 4}, "percent_of_heat_by_branch": {"1": 20, "2": 24, "3": 23, "4": 6, "5": 2, "6": 1, "7 to 60": 24}, "modes_that_carry_the_most_heat": [{"branch": 3, "at": "q = (1/9, 0, 0)", "equivalent_wavevectors": 2, "frequency_cm-1": 39, "speed_km_per_s": 4.9, "lifetime_ps": 25, "percent_of_heat": 4.0}, {"branch": 3, "at": "q = (1/9, 0, −1/5)", "equivalent_wavevectors": 2, "frequency_cm-1": 36, "speed_km_per_s": 4.8, "lifetime_ps": 22, "percent_of_heat": 3.3}, {"branch": 3, "at": "q = (0, 1/7, 0)", "equivalent_wavevectors": 2, "frequency_cm-1": 40, "speed_km_per_s": 4.9, "lifetime_ps": 18, "percent_of_heat": 3.2}, {"branch": 3, "at": "q = (0, 1/7, 1/5)", "equivalent_wavevectors": 4, "frequency_cm-1": 56, "speed_km_per_s": 4.7, "lifetime_ps": 10.0, "percent_of_heat": 2.7}, {"branch": 3, "at": "q = (1/9, 1/7, 0)", "equivalent_wavevectors": 4, "frequency_cm-1": 54, "speed_km_per_s": 4.6, "lifetime_ps": 8.9, "percent_of_heat": 2.3}, {"branch": 2, "at": "q = (1/9, 1/7, −1/5)", "equivalent_wavevectors": 4, "frequency_cm-1": 27, "speed_km_per_s": 2.5, "lifetime_ps": 30, "percent_of_heat": 2.2}, {"branch": 3, "at": "q = (0, 0, 1/5)", "equivalent_wavevectors": 2, "frequency_cm-1": 37, "speed_km_per_s": 4.6, "lifetime_ps": 14, "percent_of_heat": 2.0}, {"branch": 3, "at": "q = (1/9, 1/7, −1/5)", "equivalent_wavevectors": 4, "frequency_cm-1": 53, "speed_km_per_s": 4.7, "lifetime_ps": 7.6, "percent_of_heat": 2.0}], "heat_capacity_weighted_anharmonic_linewidth_percent_of_frequency": 3.9, "cubic_forces_at_classical_thermal_displacements_percent_of_harmonic": 15, "four_phonon_percent_of_heat_carrying_phonons_scattering": 13, "tunnelling_percent_of_conductivity": 16}, "ground_state": {"method": "r²SCAN", "program": "dft", "energy_above_hull_meV_per_atom": 2, "magnetic_order": "none"}, "notes_on_the_results": {"notes": ["The conductivity would be 13% higher without four-phonon scattering, and unchanged in the relaxation-time approximation.", "Our own correction for the longest sound waves, which phono3py's mesh samples poorly, gives 14% of the conductivity.", "The grains' walls are taken to scatter every phonon. The conductivity in grains includes 0.45 W/(m K) of tunnelling, which was calculated again with the walls' scattering added to the modes' widths. The values by axis within one grain include tunnelling.", "Tunnelling isn't calculated again for the mean values without four-phonon scattering and with one isotope of each element, but is held at 0.45 W/(m K).", "By the fitted force constants, the lowest optical mode at Γ is 65 cm⁻¹, with 48% of its kinetic energy on U, 31% on Sr and 17% on O; and the lowest mode of the waves that double the cell, at q = (0, 0, 1/2), is 47 cm⁻¹, moving the atoms mostly along a, with 41% of its kinetic energy on U, 27% on Sr, 16% on O and 15% on Cd. A mode can be low because its atoms are heavy, so these shares needn't show which atom is held most loosely.", "A separate calculation of its harmonic spectrum, by frozen waves, found no imaginary mode at its own wavevectors."]}, "run_times": {"this_property": ["Drawing of randomly displaced supercells: 2 s on 4 vCPUs (Intel Xeon).", "r²SCAN single point, 58 runs: from 9 s (100 atoms, 2 k-points) to 35 s (100 atoms, 6 k-points) on 16 vCPUs (AMD EPYC), summing to 19 min.", "r²SCAN single point, 16 runs: from 23 s (60 atoms, 4 k-points) to 29 s (80 atoms, 2 k-points) on 4 vCPUs (AMD EPYC), summing to 7.2 min.", "r²SCAN DFPT permittivity and Born charges with their ground state (20 atoms, 60 k-points, 96-point k-mesh for the field's response in a reduced basis): 3.8 min on 16 vCPUs (AMD EPYC).", "phono3py and FourPhonon, phonon Boltzmann transport with three-phonon scattering and randomly sampled four-phonon processes, after a fit of force constants to given forces (20 atoms, 315 three-phonon q-points): 5.7 min on 16 vCPUs (AMD EPYC).", "Together these used 8.1 vCPU-hours."]}}